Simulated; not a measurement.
{"formula": "Tm2S3", "space_group": "P2_1/m", "property": "Bader charges", "method": {"name": "r²SCAN, with Bader's analysis of the density", "program": "our DFT code", "known_error": "In our tests on ten compounds of lanthanides with 4f in the core, our DFT code's charge on the lanthanide was 0.03 to 0.08 e higher than VASP's, and no other element's differed by more."}, "notes": ["Sites are numbered by element in the order of the structure's list, and are given only where an element's atoms differ by 0.05 e or more.", "A Bader charge is not an oxidation state: in a salt it's usually smaller, and in an alloy it also counts how the atoms share the space.", "Our own script averages the atoms' charges, and gives any maximum of the density on a bond between two like atoms of a non-metal or metalloid to those atoms.", "The remaining notes are on the crystal's structure and ground state.", "Tm is calculated as trivalent, with its 4f electrons held in the core, so their moment and levels are left out. Its PAW file is pslibrary's, regenerated with an added f projector that was set by agreement with VASP.", "Tm's empty 4f level may really lie below the conduction band, and narrow the gap.", "The gap in r²SCAN is typically 20 to 30% too narrow, by our tests."], "caution": "The crystal's structure or ground state is in some doubt; see the notes after the results.", "values": {"mean_charges_e": {"Tm": 1.99, "S": -1.33}, "charges_of_unlike_sites_e": {"S1": -1.31, "S2": -1.31, "S3": -1.31, "S4": -1.3, "S5": -1.37, "S6": -1.3, "S7": -1.39, "S8": -1.34, "S9": -1.33}, "mean_basin_volumes_Å3": {"Tm": 14.5, "S": 28.2}}, "structure": {"cell": {"a": 10.024, "b": 3.952, "c": 17.429, "beta": 98.64}, "sites": [["Tm", "2e", 0.0128, 0.25, 0.1002], ["Tm", "2e", 0.3112, 0.25, 0.4796], ["Tm", "2e", 0.3124, 0.25, 0.7792], ["Tm", "2e", 0.3759, 0.25, 0.0703], ["Tm", "2e", 0.6699, 0.25, 0.7181], ["Tm", "2e", 0.9516, 0.25, 0.3853], ["S", "2e", 0.1332, 0.25, 0.9693], ["S", "2e", 0.1815, 0.25, 0.319], ["S", "2e", 0.2308, 0.25, 0.6275], ["S", "2e", 0.4475, 0.25, 0.9246], ["S", "2e", 0.4927, 0.25, 0.2323], ["S", "2e", 0.5483, 0.25, 0.576], ["S", "2e", 0.7901, 0.25, 0.8676], ["S", "2e", 0.8624, 0.25, 0.217], ["S", "2e", 0.8843, 0.25, 0.532]], "relaxed_in": "r²SCAN", "starting_structure": "a calculated one from the Materials Project"}, "ground_state": {"method": "r²SCAN", "program": "our DFT code", "energy_above_hull_meV_per_atom": 13, "magnetic_order_without_4f_moments": "none"}, "notes_on_the_results": {"notes": ["The remaining notes are on the crystal's structure and ground state.", "The crystal lies 13 meV per atom above another structure of this formula, a measured one (COD 1537163) in space group Ia-3."]}, "run_times": {"this_property": ["Our DFT code, r²SCAN single point with Bader charges (30 atoms, 60 k-points): 26 s on 16 vCPUs (AMD EPYC)."]}}